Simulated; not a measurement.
{"formula": "V5Mo7", "space_group": "C2/m", "property": "Bader charges", "method": {"name": "r²SCAN, with Bader's analysis of the density", "program": "our DFT code", "known_error": "In our tests on over 100 crystals, our DFT code's and VASP's mean charges of an element differed by 0.01 e in the median, and by about 0.3 e at most, in perchlorates, where our DFT code's match a calculation with all the electrons."}, "notes": ["Sites are numbered by element in the order of the structure's list, and are given only where an element's atoms differ by 0.05 e or more.", "A Bader charge is not an oxidation state: in a salt it's usually smaller, and in an alloy it also counts how the atoms share the space.", "Our own script averages the atoms' charges, and gives any maximum of the density on a bond between two like atoms of a non-metal or metalloid to those atoms.", "Electrons between the atoms, as in an electride, count as an atom's unless the density has a maximum there."], "values": {"mean_charges_e": {"V": 0.54, "Mo": -0.39}, "charges_of_unlike_sites_e": {"V1": 0.67, "V2": 0.56, "V3": 0.46, "Mo1": -0.38, "Mo2": -0.43, "Mo3": -0.34, "Mo4": -0.4}, "mean_basin_volumes_Å3": {"V": 11.4, "Mo": 16.8}}, "structure": {"cell": {"a": 12.985, "b": 3.077, "c": 8.747, "beta": 90.04}, "sites": [["V", "2a", 0, 0, 0], ["V", "4i", 0.1666, 0, 0.7477], ["V", "4i", 0.3317, 0, 0.5], ["Mo", "2c", 0, 0, 0.5], ["Mo", "4i", 0.1684, 0, 0.2526], ["Mo", "4i", 0.334, 0, 0.0001], ["Mo", "4i", 0.4982, 0, 0.2504]], "relaxed_in": "r²SCAN", "starting_structure": "a calculated one from the Alexandria database"}, "ground_state": {"method": "r²SCAN", "program": "our DFT code", "energy_above_hull_meV_per_atom": 17, "magnetic_order": "none"}, "run_times": {"this_property": ["Our DFT code, r²SCAN single point with Bader charges (12 atoms, 480 k-points): 20 s on 16 vCPUs (AMD EPYC)."]}}